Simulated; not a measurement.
{"formula": "Na3Ti2VO6", "space_group": "P-1", "property": "relaxed structure and formation energy", "method": {"name": "r²SCAN+U (U = 1.4 eV on Ti and 1 eV on V)", "program": "dft", "known_error": "On oxides and halides with a U in our tests, it missed measured formation enthalpies by 0.03 eV per atom and volumes by 1% on average. Its competing phases and elements may have used any of our builds. Put on one zero, their energies agreed within 0.13 meV per atom in nine of ten, but about one magnetic run in fifty ended in another state."}, "notes": ["A learned potential took the relaxation's first steps, and DFT finished it. No distortion of lower symmetry was looked for, except any that an order of spins or orbitals brings, so the crystal may be unstable against one.", "The hull is built from a list of measured and predicted phases of these elements, in the same method. Most of those were relaxed by a learned potential and then loosely by DFT, which in a few left the potential's cell as it was.", "The energies of the metals with a U, and of O₂, F₂ and Cl₂, each have a shift that is fitted to measured formation enthalpies.", "A label such as Na1 counts that element's sites, in the structure's order.", "The formation energy is relative to bcc Na, Ti's fitted energy, V's fitted energy and O₂'s fitted energy.", "Our list of phases has no other structure of this formula, so none was compared.", "Its gap is called direct or indirect in the zone of the magnetic cell, which is twice as large as the crystal's primitive cell and folds its bands.", "In our tests on oxides, the gap in r²SCAN with a U missed measured ones by 0.5 eV on average, and was about as often too wide as too narrow.", "r²SCAN+U can choose the wrong magnetic order, or give one to a crystal that really has none.", "With a U, an order of the d orbitals can distort a crystal far more than it really does."], "caution": "Some of these results are doubtful; see the notes after them.", "structure": {"cell": {"a": 6.116, "b": 6.424, "c": 7.066, "alpha": 72.53, "beta": 77.51, "gamma": 89.98}, "sites": [["Na", "2i", 0.0818, 0.3288, 0.1726], ["Na", "2i", 0.2527, 0.9999, 0.4991], ["Na", "2i", 0.4173, 0.6652, 0.8264], ["Ti", "2i", 0.0788, 0.8216, 0.1754], ["Ti", "2i", 0.4168, 0.1714, 0.8269], ["V", "2i", 0.242, 0.5007, 0.4986], ["O", "2i", 0.0077, 0.7458, 0.4677], ["O", "2i", 0.1506, 0.9446, 0.8585], ["O", "2i", 0.1564, 0.3878, 0.8226], ["O", "2i", 0.319, 0.615, 0.1739], ["O", "2i", 0.3306, 0.0539, 0.1401], ["O", "2i", 0.4923, 0.2668, 0.53]], "relaxed_in": "r²SCAN+U (U = 1.4 eV on Ti and 1 eV on V)", "before_relaxation": {"source": "a calculated one from the Alexandria database", "space_group": "C2/m", "cell": {"a": 13.988, "b": 3.051, "c": 6.536, "beta": 108.32}, "sites": [["Na", "2a", 0, 0, 0], ["Na", "4i", 0.3361, 0, 0.667], ["Ti", "4i", 0.3366, 0, 0.1727], ["V", "2c", 0, 0, 0.5], ["O", "4i", 0.1629, 0, 0.6155], ["O", "4i", 0.1795, 0, 0.0556], ["O", "4i", 0.4831, 0, 0.2575]]}}, "values": {"formation_energy_eV_per_atom": -2.623, "energy_above_hull_meV_per_atom": 0, "band_gap_eV": 1.05, "gap_is_direct": false, "least_direct_gap_eV": 1.07, "density_g_per_cm3": 4.01, "volume_Å3_per_atom": 10.75, "magnetic_order": "antiferromagnetic", "kind_of_order_is_decided_in_this_method": false, "net_moment_μB_per_formula_unit": 0.0, "dimensions_of_bonding": 3, "is_polar": false, "nearest_neighbours_Å": {"Ti–O": 1.92, "V–O": 2.12, "Na–O": 2.31}, "neighbours": {"Na1 and Na2": "6 O at 2.31 to 2.40 Å [NaO₆ octahedron, angles 76 to 104°]", "Na3": "6 O at 2.32 to 2.47 Å [NaO₆ octahedron, angles 76 to 101°]", "Ti1": "6 O at 1.92 to 2.08 Å [TiO₆ octahedron, angles 81 to 95°]", "Ti2": "6 O at 1.95 to 2.12 Å [TiO₆ octahedron, angles 81 to 99°]", "V": "6 O (2 at 2.12, 2 at 2.13 and 2 at 2.14 Å) [VO₆ octahedron, angles 83 to 97°]", "O1 and O6": "1 Ti at 1.92 to 1.95 Å, 2 V at 2.12 to 2.14 Å and 3 Na at 2.31 to 2.38 Å", "O2 and O5": "3 Ti at 2.05 to 2.12 Å and 3 Na at 2.35 to 2.47 Å", "O3 and O4": "2 Ti at 1.96 to 2.12 Å, 1 V at 2.13 Å and 3 Na at 2.32 to 2.42 Å"}, "shortest_distances_of_other_pairs_Å": {"Ti–V": 2.94, "V–V": 2.96, "Na–Na": 3.0, "Ti–Ti": 3.04, "Na–V": 3.16, "Na–Ti": 3.17}, "lowest_mixture_of_other_formulas": [{"formula": "Na8Ti5O14", "space_group": "P-1", "share_of_atoms": 0.794, "formation_energy_eV_per_atom": -2.753, "structure_is_from": "the Materials Project"}, {"formula": "TiVO3", "space_group": "R-3", "share_of_atoms": 0.098, "formation_energy_eV_per_atom": -2.905, "structure_is_from": "the Materials Project"}, {"formula": "NaVO2", "space_group": "R-3m", "share_of_atoms": 0.059, "formation_energy_eV_per_atom": -2.346, "structure_is_from": "the Materials Project"}, {"formula": "V", "share_of_atoms": 0.049}], "energy_above_that_mixture_meV_per_atom": -15}, "notes_on_the_results": {"notes": ["As its structure relaxed, its spins took another pattern, or gathered on other atoms, than in any order that was first compared. In most such crystals with a gap, another of our runs found a state with parallel spins that lay nearly as low, or lower. So its lead over parallel spins may not measure their coupling, and the kind of order isn't decided.", "The crystal's relaxation began in space group C2/m with 12 atoms in the primitive cell, and didn't keep that symmetry.", "Through their 6 O, Na1 and Na3 each share edges with 6 Na, 4 Ti and 2 V, and corners with 5 Ti and 1 V. Through its 6 O, Na2 shares edges with 6 Na, 4 Ti and 2 V, and corners with 2 Ti and 4 V. Through its 6 O, each Ti shares edges with 6 Na, 4 Ti and 2 V, and corners with 6 Na. Through its 6 O, V shares edges with 6 Na, 4 Ti and 2 V, and corners with 6 Na.", "The lowest calculated mixture of competing phases rests on the fitted energy of V, with which that metal's compounds are usually off by 0.1 eV for each of its atoms, and seldom by over 0.3. Alloys and other metal-rich compounds of V are left out in r²SCAN+U, and one of them might lower the mixture.", "Against the structure on which the magnetic orders were first compared, the lowest one's relaxation shifts atoms by up to 0.08 Å.", "Occupations of the d shells' natural orbitals, out of 1 for each spin, with U = 1.4 eV on Ti and 1 eV on V: Ti2, majority 0.92, 0.26, 0.20, 0.15, 0.14 and minority 0.23, 0.19, 0.11 × 2, 0.08; Ti1, majority 0.29, 0.28, 0.21, 0.18, 0.17 and minority 0.29, 0.28, 0.21, 0.17, 0.16; V, majority 0.97, 0.91, 0.88, 0.18, 0.17 and minority 0.15 × 2, 0.07, 0.05 × 2.", "The electrons with a U may settle in several states, and this is the lowest that a search found in this cell. The orbitals with a U have less symmetry than the starting structure, and the atoms were free to follow."]}, "run_times": {"relaxation_and_ground_state": ["The learned potential PET-OMat, first guess at the structure, which DFT may not use (12 atoms): 7 s on 4 vCPUs (AMD EPYC).", "r²SCAN+U single point, 5 runs (12 atoms): from 20 s (160 k-points, light settings) to 36 s (80 k-points, spin-polarised) on 4 vCPUs (Intel Xeon), summing to 2.1 min.", "r²SCAN+U single point, 25 runs (spin-polarised): from 5 s (12 atoms, 192 k-points, light settings) to 2.2 min (48 atoms, 60 k-points, light settings) on 16 vCPUs, summing to 20 min.", "r²SCAN+U search for the lowest filling of the orbitals (12 atoms, 30 k-points, spin-polarised, light settings): 37 s on 4 vCPUs (Intel Xeon).", "r²SCAN+U search for the lowest filling of the orbitals (48 atoms, 8 k-points, spin-polarised, light settings): 27 s on 16 vCPUs (Intel Xeon).", "r²SCAN+U relaxation, 8 runs (spin-polarised): from 27 s (12 atoms, 288 k-points, 7 steps) to 7.3 min (48 atoms, 48 k-points, 12 steps) on 16 vCPUs (Intel Xeon), summing to 25 min.", "r²SCAN+U single point with band energies, 3 runs (48 atoms, 72 k-points, spin-polarised): from 52 s (bands at 15 k-points) to 2.0 min (bands at 84 k-points) on 16 vCPUs (Intel Xeon), summing to 4.9 min.", "Together these used 14 vCPU-hours."]}}